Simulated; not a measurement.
{"formula": "LiVO2", "space_group": "C2/m", "property": "orbital make-up of the electronic states", "method": {"name": "r²SCAN+U (U = 1 eV on V), with Löwdin's projections of the states", "program": "our DFT code", "known_error": "In our tests on eleven compounds of Cr to Ni, VASP's U, which acts on other orbitals than our DFT code's, gave the d states 1 to 9 points more of the valence edge, in one made the lowest empty state another band's, and moved the d states' centre up by up to 0.4 eV and the anion's p down by up to 0.6 in the five where those were compared, while another choice of orbitals often changes a share by 10 to 60% of itself."}, "notes": ["Our DFT code projects the states on free atoms' orbitals, made orthogonal by Löwdin's method, and our own script averages over energy, so counts and shares are approximate.", "A shell's centre is the mean energy of the middle 80% of its filled states, over all its element's atoms, and its marks are the means around their 10% and 90% points. Its count includes its share of the bonds, so a formally empty shell has one too.", "What a shell has below the lowest energy that is counted, as in the 2s bands of N, O and F, is left out, so its count can be short.", "Energies are from the valence-band top, and states are counted down to −12 eV. A shell may have gaps between its marks, so its centre is a mean and needn't be a level. Weight in a distant band can pull a mark far out, and the centre too.", "The U lowers the filled states of the shell that it acts on and raises the empty ones, so these figures depend on its size.", "The shares of the highest filled and the lowest empty state are means over any states that are degenerate with them. Those within 0.3 eV can differ, since a flatter band nearby can outweigh that state.", "The rest of the states lies in shells that aren't named, such as most elements' outer s, or in no orbital, as between the atoms. Most metals' empty p shells aren't projected on, so their neighbours' counts and shares take in part of that weight.", "The remaining notes are on the crystal's structure and ground state.", "In our tests on oxides, the gap in r²SCAN with a U missed measured ones by 0.5 eV on average, and was about as often too wide as too narrow.", "r²SCAN+U can choose the wrong magnetic order, or give one to a crystal that really has none.", "With a U, an order of the d orbitals can distort a crystal far more than it really does."], "caution": "The crystal's structure or ground state is in some doubt; see the notes after the results.", "values": {"filled_shells": {"V 3d": {"electrons_per_atom": 3.2, "centre_eV": -2.65, "lower_mark_eV": -6.1, "upper_mark_eV": -0.3}, "O 2p": {"electrons_per_atom": 5.1, "centre_eV": -4.51, "lower_mark_eV": -6.2, "upper_mark_eV": -2.8}}, "shares_within_0.3_eV_of_the_valence_band_top_percent": {"V 3d": 71, "O 2p": 27, "the rest": 2}, "shares_within_0.3_eV_of_the_conduction_band_bottom_percent": {"V 3d": 85, "O 2p": 13, "the rest": 2}, "shares_of_the_highest_filled_state_percent": {"V 3d": 64, "O 2p": 34, "the rest": 2}, "shares_of_the_lowest_empty_state_percent": {"V 3d": 89, "O 2p": 9, "the rest": 2}}, "structure": {"cell": {"a": 5.087, "b": 2.905, "c": 5.153, "beta": 110.09}, "sites": [["Li", "2a", 0, 0, 0], ["V", "2d", 0, 0.5, 0.5], ["O", "4i", 0.2402, 0, 0.7315]], "relaxed_in": "r²SCAN+U (U = 1 eV on V)", "starting_structure": "a calculated one from the Materials Project"}, "ground_state": {"method": "r²SCAN+U", "program": "our DFT code", "energy_above_hull_meV_per_atom": 0, "magnetic_order": "antiferromagnetic", "kind_of_order_is_decided_in_this_method": false}, "notes_on_the_results": {"notes": ["The remaining notes are on the crystal's structure and ground state.", "The crystal's relaxation began in space group R-3m with 4 atoms in the primitive cell, and didn't keep that symmetry.", "The magnetic order is undecided, since the states that were compared may fill their orbitals differently.", "The electrons with a U may settle in several states, and this is the lowest that a search found in this cell."]}, "run_times": {"this_property": ["Our DFT code, r²SCAN+U single point with density of states (8 atoms, 270 k-points, 2,736-point k-mesh for the density of states, spin-polarised): 15 s on 16 vCPUs (AMD EPYC)."]}}